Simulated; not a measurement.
{"formula": "Ti2GeC", "space_group": "P6_3/mmc", "property": "sound speeds, the Debye temperature, and rough estimates of the thermal conductivity", "method": {"name": "Christoffel's equation for sound, starting from the crystal as relaxed in OFR2", "program": "VASP 6.6.1", "run_in": "OFR2", "by_quantity": ["Debye temperature, longitudinal speed of sound, transverse speed of sound: OFR2, from the elastic constants"], "in_general": "The elastic constants, from strained cells in the ground state's own method, give the speeds and the Debye temperature. Cahill's model gives the conductivity of a glass, and Slack's formula a rough one for the crystal, with no scattering calculated and the anharmonicity guessed from Poisson's ratio. In our test on 51 measured crystals, with r²SCAN's elastic constants, Slack's was typically off by a factor of 2.6, either way. The ground state's own program gives the stresses. Our own scripts fit the elastic constants to them, and apply the published formulas."}, "values": {"longitudinal_sound_speed_of_a_polycrystal_in_km/s": 7.48, "shear_sound_speed_of_a_polycrystal_in_km/s": 4.46, "Debye_mean_of_the_sound_speeds_in_km/s": 4.93, "highest_sound_speed_in_any_direction_in_km/s": 7.64, "lowest_sound_speed_in_any_direction_in_km/s": 4.22, "acoustic_impedance_of_a_polycrystal_in_MRayl": 42.6, "Debye_temperature_from_the_elastic_constants_in_K": 622, "least_lattice_thermal_conductivity_at_300_K_by_Cahill's_model_in_W/(m_K)": 1.29, "lattice_thermal_conductivity_at_300_K_by_Slack's_formula_in_W/(m_K)": null}, "structure": {"cell": {"a": 3.076, "c": 12.837}, "sites": [["Ti", "4f", "1/3", "2/3", 0.59], ["Ge", "2c", "1/3", "2/3", 0.25], ["C", "2a", 0, 0, 0]], "relaxed_in": "OFR2", "starting_structure": "a calculated one from the Materials Project"}, "notes_on_the_results": {"notes": ["Sound, from the elastic constants by VASP's OFR2: in a polycrystal 7.48 km/s lengthwise and 4.46 in shear, from a bulk modulus of 168 GPa, a shear modulus of 113 GPa and a density of 5.70 g/cm³. Its acoustic impedance is 42.6 MRayl.", "The three waves' speeds in km/s are 7.30, 4.69 and 4.38 along a; 7.42, 4.69 and 4.69 along c. Over all directions they range from 4.22 to 7.64.", "Debye temperature: 622 K, from a mean speed of 4.93 km/s, which is over the single crystal's directions and weights the slowest waves most.", "Cahill's model gives 1.29 W/(m K) at 300 K for the conductivity that its lattice would have as a glass, which is roughly the least that it could have.", "In OFR2 it is a metal, whose electrons carry and scatter heat, so Slack's estimate is left out."]}, "run_times": {"this_calculation": ["The learned potential PET-OMat, finite-difference Hessian to precondition DFT's relaxation, 4 runs (8 atoms): 9 to 11 s each on 4 vCPUs (AMD EPYC), summing to 41 s.", "VASP, OFR2 relaxation in a fixed cell for the elastic constants, 2 runs (8 atoms, 2,904 k-points, 3 steps): 6.9 to 15 min each on 16 vCPUs.", "VASP, OFR2 relaxation in a fixed cell for the elastic constants, 2 runs (8 atoms, 2,904 k-points, 3 steps): 42 to 47 min each on 32 vCPUs (AMD EPYC).", "Together these used 53 vCPU-hours."]}}